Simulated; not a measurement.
{"formula": "Nb2VSi2", "space_group": "P4/mbm", "property": "optical response and colour of a metal", "method": {"name": "r²SCAN", "program": "dft", "known_error": "In our tests on 21 metals, its reflectance near 633 nm missed the measured one by 4 percentage points in the median, but by 19 to 28 in copper, TiN and AuAl₂, and in an earlier test by 38 in VN."}, "notes": ["The spectrum is that of independent particles, without local fields or spin–orbit coupling. The free electrons' damping isn't calculated, but taken as 0.1 eV. The transitions between bands are smeared by 0.1 eV, and their lifetimes, which would smooth peaks and dips, are left out.", "A reflectance is a flat surface's at normal incidence, and the colour is that of its mirror reflection in daylight. They and ε are means over polarisations. The film is free-standing and has that mean ε, and the sunlight is AM1.5G. The sphere is far smaller than the wavelength, and a value for a range is a mean over photon energy.", "These are the figures of the magnetic order that is given, and can change much with that order. The plasma energy and colour can be far off if the moments are false.", "The lowest plasmon is taken as the first energy at which ε₁ rises through zero with an ε₂ under 2, or under 5 if that zero is sharp. The strongest peak of energy loss can lie far higher. Over 8 eV ε₁ often grazes zero, so the plasmon can be many eV wide, and another zero could have counted. Its energy hasn't been tested against measurement.", "The remaining notes are on the crystal's structure and ground state.", "A non-collinear magnetic order, of which none was calculated, may be lower.", "r²SCAN can give a metal moments that are too large, or that the real one lacks, and can choose the wrong order."], "values": {"unscreened_plasma_energy_of_free_electrons_eV": 2.84, "polarisation_of_plasmon_and_onset": "none, as they are those of the mean ε", "lowest_plasmon_eV": 20.2, "interband_onset_eV": null, "reflectance_percent": {"450 nm": 49, "550 nm": 51, "633 nm": 55, "650 nm": 55}, "permittivity_at_633_nm": {"ε1": 0.72, "ε2": 22}, "interband_ε2": {"0.5 eV": 70, "0.75 eV": 53, "1 eV": 45, "1.25 eV": 35, "1.5 eV": 30, "2 eV": 21, "3 eV": 14, "5 eV": 12}, "colour_CIELAB": {"L*": 77, "a*": 0, "b*": 3, "C*": 3}, "sunlight_absorbed_by_an_opaque_piece_percent": 43, "daylight_through_a_10_nm_film_percent": 22, "width_of_hyperbolic_range_eV": 0.0, "absorption_of_a_small_sphere_in_water_um2_per_um3": {"400 to 700 nm": 13, "700 to 1350 nm": 4.4}, "mean_interband_ε2_from_800_to_2500_nm": 45}, "structure": {"cell": {"a": 6.536, "c": 3.522}, "sites": [["Nb", "4g", 0.1719, 0.6719, 0], ["V", "2b", 0, 0, 0.5], ["Si", "4h", 0.3706, 0.8706, 0.5]], "relaxed_in": "r²SCAN", "starting_structure": "a calculated one from the Alexandria database"}, "ground_state": {"method": "r²SCAN", "program": "dft", "energy_above_hull_meV_per_atom": 27, "magnetic_order": "ferromagnetic"}, "notes_on_the_results": {"notes": ["The free electrons' plasma energy is 2.84 eV (2.8 across c and 2.9 along c). The mean ε₁ first rises through zero at 0.31 eV, but with an ε₂ of 87 that is too damped to count as a plasmon. The lowest zero that is sharp, or has little loss, is the plasmon at 20.20 eV.", "The mean ε₂ of the transitions between bands is already over 1 at 0.3 eV, the lowest energy that is looked at, so no onset is given. A clear window, in which it stays under 1 just above the plasmon, is looked for only where the plasmon lies under 5 eV.", "At 633 nm, by axis, ε is −0.92 + 22i across c and 4.0 + 21i along c. Depending on the polarisation, it reflects 56% across c and 51% along c, a contrast of 5 points.", "The absorption of a small sphere of it in water has no strong, clear peak between 0.5 and 5 eV, but rises to 39 μm² per μm³ by 5 eV. The sphere's plasmon needs ε₁ near −3.5 and a small ε₂.", "From 5.21 eV to 6.18 eV, ε₁ is negative for one polarisation and positive for another, and that is the widest of several such stretches. But to count as hyperbolic it has to be larger in size than ε₂ in both, and no such range is 0.05 eV wide. Within that stretch it comes nearest at 5.92 eV, where ε is 0.84 + 9.1i across c and −1.6 + 10i along c."]}, "run_times": {"this_property": ["r²SCAN single point with independent-particle optics (10 atoms, 576 k-points, 288-point k-mesh for the optics, 127 bands, k·p interpolation between the k-points, spin-polarised): 2.0 min on 4 vCPUs (AMD EPYC)."]}}